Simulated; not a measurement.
{"subject": "Segregation of C to the coincidence interface of Mo(001) with TiN(001)", "series": ["Guests at the coincidence interface of Mo(001) with TiN(001), in which the guest changes", "C at the interfaces of Mo (bcc), in which the other material or the faces that meet changes"], "method": "Plane-wave PAW r²SCAN in our DFT code, at a cutoff of 510 eV, with no spin–orbit coupling, zero-point energy or entropy. The periodic cell has 146 sites and one guest for every 0.79 nm² of the interface, 8.9 Å from its images. Its size is fixed, and its second interface, whose atoms are held, is 15.0 Å away across the Mo. The learned potential PET-MAD proposed forms at the interface from 74 starts. r²SCAN relaxed 7 of those forms, mostly the likeliest to be lowest. The perfect crystal, in a cell of 128 sites, was searched likewise. The starts had the guest both on sites and in holes, and an atom that it replaces goes to the perfect crystal. The interface has more symmetry than the whole cell, so some of the forms that were relaxed may be near copies. Only the lowest of any that match is listed. A guest beside a vacancy wasn't tried, and a large one may lie lower there. Nor was it tried on the sites of the TiN or inside that, where it may lie lower. Relaxations ran to 0.015 eV/Å, looser than the program's default, on 5 k-points with a Gaussian smearing of 0.25 eV. Each energy is a single point on 33 k-points, at a smearing of 0.15 eV, with a search for lower electronic states, extrapolated to no smearing. In those the program solves a few k-points and interpolates to the rest, which isn't its default, and the search's trials take a coarser mesh. The other cells' meshes are about as dense. The other methods are such single points on r²SCAN's lowest structures, scaled to their own volume of Mo: PBEsol (480 eV, lengths × 0.9932) and RPBE (480 eV, lengths × 1.008). Neighbours are an element's atoms up to 1.25 times as far as its nearest. A segregation energy is a form's energy less that of the guest's lowest form in the perfect crystal, so a negative one means that the interface binds it. Whether the guest would dissolve or precipitate isn't tested.", "known_errors": "In our tests on 6 cases at interfaces, twice the area moved the lowest segregation energy by 0.04 eV on average (8% of the mean size, and at most 0.11 eV), and the change in the work of separation by 0.07 eV on average (8% of the mean size, and at most 0.18 eV). Harder searches on other potentials found a form over 0.05 eV lower, in the bulk or at the interface, in none of 20 random cases, and on the faces in 4 of 20. None of those tests had a compound wire or SiO2. ", "lab_check": "Too few measurements could be compared to pass or fail our segregation energies at interfaces. Against the only one, a loosely measured enthalpy at Al's interface with Al₂O₃, r²SCAN bound the guest too weakly, by 57% of the measured size.", "clean_interface": {"method": "r²SCAN", "surface_cells_of_wire_and_partner": [8, 9], "angle_between_their_shortest_lattice_vectors_deg": 45.0, "wire_strain_percent": 0, "partner_principal_strains_percent": [-0.7, -0.7], "wire_thickness_A": 15.0, "partner_thickness_A": 8.7, "wire_atoms_in_a_full_layer": 8, "wire_atoms_added_at_the_interface": 2, "wires_outer_layers": [{"atoms": 10, "spacing_from_the_partners_first_layer_A": 2.23}], "pairs_across_the_interface": {"Mo-N": {"shortest_A": 2.03, "within_2.7_A": {"pairs_per_nm2": 11.3, "mean_A": 2.19}}, "Mo-Ti": {"shortest_A": 2.56, "within_3.77_A": {"pairs_per_nm2": 46.6, "mean_A": 3.04}}}, "work_of_separation_J_m2": 2.38, "parted_face": "The faces keep the interface's own arrangement or number of atoms, so they aren't both perfect.", "work_of_adhesion_against_a_perfect_face_J_m2": 2.26, "work_of_parting_one_layer_within_the_wire_J_m2": 4.89, "found_by": "learned potentials' searches over translations and the number of the wire's atoms, with the lowest forms relaxed in r²SCAN. The orientation and termination were chosen, and the interface was kept sharp."}, "in_the_perfect_crystal": [{"form": "interstitial", "r²SCAN": {"nearest_site_of_the_clean_cell_A": 1.58, "guest_to_neighbours_A": {"Mo": [1.94, 1.94, 2.18, 2.18, 2.18, 2.18]}, "guest_Voronoi_volume_A3": 9.2, "largest_move_of_the_host_A": 0.37, "guest_Bader_charge_e": -1.55}}, {"form": "in place of Mo", "r²SCAN": {"site_without_the_guest": {"neighbours": "14 Mo at a mean 2.91 Å", "Voronoi_volume_A3": 15.6}, "guest_off_that_site_A": 1.31, "guest_to_neighbours_A": {"Mo": [2.12, 2.12, 2.12, 2.12, 2.12]}, "guest_Voronoi_volume_A3": 13.0, "largest_move_of_the_host_A": 0.28, "guest_Bader_charge_e": -1.35, "above_the_lowest_eV": 1.39}}], "at_the_interface": [{"form": "interstitial, 1.3 Å from the plane", "r²SCAN": {"nearest_site_of_the_clean_cell_A": 1.66, "guest_to_neighbours_A": {"Mo": [2.05, 2.08, 2.29, 2.29, 2.32, 2.33], "Ti": [2.29]}, "guest_Voronoi_volume_A3": 10.1, "largest_move_of_the_host_A": 0.42, "guest_Bader_charge_e": -1.58, "segregation_energy_eV": -2.23}}, {"form": "interstitial, 2.6 Å from the plane", "r²SCAN": {"nearest_site_of_the_clean_cell_A": 1.95, "guest_to_neighbours_A": {"Mo": [2.12, 2.12, 2.16, 2.22, 2.22, 2.33, 2.34]}, "guest_Voronoi_volume_A3": 9.9, "largest_move_of_the_host_A": 0.2, "guest_Bader_charge_e": -1.54, "segregation_energy_eV": -2.13}}, {"form": "interstitial, 1.0 Å from the plane", "r²SCAN": {"nearest_site_of_the_clean_cell_A": 1.93, "guest_to_neighbours_A": {"Mo": [2.12, 2.25, 2.25, 2.26, 2.26, 2.33], "Ti": [2.14]}, "guest_Voronoi_volume_A3": 10.2, "largest_move_of_the_host_A": 0.41, "guest_Bader_charge_e": -1.56, "segregation_energy_eV": -1.75}}], "lowest_form": {"segregation_energy_eV": {"r²SCAN": -2.23, "PBEsol": -2.29, "RPBE": -2.05}, "agreement": "The methods agree on the sign. In r²SCAN, PBEsol and RPBE the interface binds the guest. They span 0.24 eV, or 10% of the largest.", "second_code": "On the same structures and the relaxations' k-points, VASP's r²SCAN differs from our DFT code's by -0.008 eV, or 0.4% of the value."}, "cohesion": {"method": "The cell is parted between its two materials by 13 Å of vacuum, with a dipole correction, and relaxed. The change in the work of separation is the guest's energy on the faces less that in its lowest form at the interface (Rice and Wang's measure), so a positive one strengthens it and a negative one embrittles it. This is ideal brittle parting, with no plasticity, and it matters only as far as the guest gathers there. r²SCAN relaxed 6 of the potential's forms on the faces. Places that would also send a loosely bound Mo atom of the face to the perfect crystal aren't counted. The two materials stay joined at the cell's second interface.", "lab_check": "This sort missed its lab check, of the sign of a guest's effect on adhesion. With the guest in the lowest form that counted on either face, r²SCAN (in some cases r²SCAN+rVV10) had the right sign in 12 of 13 cases where it lowers a measured adhesion, and in 6 of 11 where it raises one (3 of 11 before we found values on oxides' faces unsound, and stopped counting them). With the guest kept on the wire's face those were 9 of 13 and 9 of 11. Most of the measurements are loose, and a bare face can be far more reactive than a real one.", "with_the_guest_on_the_face_of_the_wire": {"form": "added, 0.8 Å beneath the outermost plane of the face of Mo, though open to the vacuum", "r²SCAN": {"guest_to_neighbours_A": {"Mo": [2.1, 2.14, 2.17, 2.2, 2.25]}, "largest_move_of_the_host_A": 0.22, "guest_Bader_charge_e": -1.43, "change_in_work_function_eV": 0.03, "segregation_energy_eV": -2.78}, "change_in_work_of_separation_eV_per_guest": {"r²SCAN": -0.54, "PBEsol": -0.37, "RPBE": -0.47}, "at_this_coverage": {"r²SCAN": {"J_m2": -0.11, "percent_of_the_clean_work": -4.6}}, "agreement": "The methods agree on the sign. In r²SCAN, PBEsol and RPBE it lowers the work of separation of the interface. They span 0.17 eV, or 31% of the largest."}, "with_the_guest_on_the_face_of_the_other_material": {"form": "added, 1.1 Å beyond the outermost plane of the face of TiN", "r²SCAN": {"guest_to_neighbours_A": {"N": [1.33]}, "largest_move_of_the_host_A": 0.25, "guest_Bader_charge_e": -0.27, "change_in_work_function_eV": 0.75, "segregation_energy_eV": 0.66}, "change_in_work_of_separation_eV_per_guest": {"r²SCAN": 2.89, "PBEsol": 3.2, "RPBE": 2.9}, "at_this_coverage": {"r²SCAN": {"J_m2": 0.58, "percent_of_the_clean_work": 24.5}}, "agreement": "The methods agree on the sign. In r²SCAN, PBEsol and RPBE it raises the work of this parting, which isn't the easiest. They span 0.31 eV, or 10% of the largest."}}, "structure": {"about": "The lowest form at the interface, relaxed in r²SCAN, in Å, from the guest outwards. The interface is normal to z.", "cell": [[6.301, 6.301, 0.0], [-6.301, 6.301, 0.0], [-0.391, -0.391, 23.641]], "atoms": "C 0.00 0.00 0.00; Mo 0.00 2.04 0.14; Mo 0.00 -2.07 0.19; Mo -1.38 0.27 -1.80; Ti 0.00 -0.16 2.28; Mo 1.38 0.27 -1.81; Mo -2.25 -0.33 0.47; Mo 2.26 -0.33 0.46; N 0.00 1.91 2.39; N 2.09 -0.21 2.49; N -2.08 -0.21 2.50; N 0.00 -2.32 2.37; Mo 0.00 -1.46 -3.33; Ti -2.05 1.88 2.47; Ti 2.06 1.89 2.47; Mo -1.62 -2.90 -1.73; Mo 1.63 -2.91 -1.73; Mo 0.00 1.78 -3.39; Mo -1.50 3.19 -1.80; Mo 1.51 3.18 -1.80; Ti -2.05 -2.34 2.48; Ti 2.05 -2.35 2.48; Mo -3.78 1.94 0.30; Mo 3.79 1.95 0.30; N 0.00 -0.22 4.53; Mo -3.99 -2.24 0.45; Mo 3.99 -2.25 0.45; Ti 0.01 3.99 2.42; Mo 4.45 0.05 -1.66; Mo -4.46 0.05 -1.67; Mo 3.13 -1.41 -3.31; Mo -3.13 -1.41 -3.31; Mo 3.16 1.75 -3.29; Mo -3.16 1.75 -3.29; Mo 0.00 -4.87 -0.52; Ti -4.28 -0.19 2.45; Ti 4.29 -0.19 2.44; Ti 0.00 1.87 4.58; Ti 0.01 -4.42 2.25; Ti 2.09 -0.22 4.51; Ti -2.08 -0.22 4.53; Ti 0.00 -2.33 4.54; Mo -1.58 0.18 -4.88; Mo 1.57 0.18 -4.89; N -2.10 3.99 2.49; Mo 0.00 5.15 -0.22; N 2.10 3.99 2.49; N -4.19 1.88 2.40; N 4.19 1.88 2.38; N 2.11 1.88 4.54; N -2.10 1.88 4.56; N -2.10 -2.33 4.55; N 2.11 -2.33 4.55; Mo 0.00 -4.57 -3.26; Mo 0.00 4.94 -3.24; Mo 1.58 -2.97 -4.88; Mo -1.58 -2.97 -4.88; N 0.00 3.98 4.54; Mo -1.58 3.35 -4.89; Mo 1.58 3.35 -4.90; N 4.20 -0.22 4.51; N -4.19 -0.22 4.54; N 0.01 -4.42 4.49; Ti -2.09 3.98 4.52; Ti 2.10 3.98 4.54; Ti 4.22 1.88 4.50; Ti -4.21 1.87 4.53; N 0.00 6.07 2.37; Mo 0.00 -1.39 -6.43; Mo 0.00 1.79 -6.44; Ti -0.01 -0.24 6.73; Mo -4.72 0.18 -4.84; Mo 4.72 0.18 -4.84; N 0.00 1.86 6.65; N 2.09 -0.24 6.67; N -2.09 -0.23 6.69; N 0.00 -2.33 6.65; Ti 2.13 1.84 6.65; Ti -2.10 1.84 6.70; Mo 3.15 -1.37 -6.43; Mo -3.15 -1.38 -6.43; Ti 2.12 -2.31 6.66; Ti -2.09 -2.30 6.68; Mo -3.16 1.78 -6.42; Mo 3.15 1.78 -6.43; Ti 0.01 6.08 4.55; Ti -0.02 3.98 6.67; Mo 0.00 -4.53 -6.41; Ti 4.20 -0.25 6.66; Ti -4.17 -0.24 6.68; Ti -0.01 -4.45 6.66; N 2.10 3.96 6.65; N -2.10 3.95 6.67; N -4.20 1.86 6.65; N 4.21 1.87 6.64; Mo 0.00 4.94 -6.41; Mo -1.58 0.22 -7.98; Mo 1.58 0.22 -8.03; Mo 1.57 -2.93 -8.02; Mo -1.58 -2.94 -8.03; Mo -1.58 3.38 -8.02; Mo 1.58 3.37 -8.03; Ti 0.07 1.92 8.69; N -0.03 -0.26 8.93; N 0.01 6.07 6.66; Ti 0.05 -2.41 8.71; Ti 2.06 -0.24 8.81; Ti -2.09 -0.24 8.82; N 2.14 1.84 8.81; Mo -4.73 0.22 -8.02; Mo 4.73 0.22 -8.04; N 2.13 -2.32 8.80; N -2.11 1.82 8.93; N -2.12 -2.33 8.82; N 4.21 -0.24 8.61; Mo 0.01 -1.36 -9.56; N -0.01 3.99 8.81; Mo 0.01 1.83 -9.56; N -4.18 -0.27 8.82; Ti 2.06 3.91 8.72; Ti -2.09 3.90 8.81; N -0.01 -4.46 8.82; Ti -4.25 1.90 8.71; Ti -2.08 -4.43 8.73; Mo 3.16 -1.33 -9.57; Mo -3.16 -1.35 -9.57; Mo -3.17 1.82 -9.55; Mo 3.16 1.81 -9.58; Mo -0.01 -4.50 -9.57; Ti -6.28 -0.24 8.73; Mo 0.00 4.98 -9.57; Mo -0.49 -1.46 11.02; Mo -1.58 0.25 -11.01; Mo -0.57 1.28 11.05; Mo 1.60 0.26 -11.16; Mo 2.65 1.50 10.96; Mo 2.66 -1.79 10.96; Mo -3.38 -1.53 10.97; Mo -3.31 1.36 11.02; Mo 1.57 -2.91 -11.19; Mo -1.57 -2.91 -11.20; Mo -1.57 3.43 -11.16; Mo 1.57 3.41 -11.20; Mo -0.34 4.50 10.96; Mo -0.33 -4.78 10.97; Mo -4.74 0.26 -11.20; Mo 4.73 0.25 -11.24"}, "run_times": ["relaxations with the learned potential PET-MAD, which propose the guest's sites, 3 runs (128 to 146 atoms): 87 to 451 s each on 16 vCPUs (AMD EPYC, Intel Xeon).", "r²SCAN relaxation in our DFT code, 12 runs (128 to 147 atoms): 151 to 854 s each on 8 vCPUs (AMD EPYC, Intel Xeon).", "r²SCAN single point, with a search for lower electronic states, in our DFT code, 8 runs (128 to 147 atoms): 35 to 97 s each on one H200.", "PBEsol stresses of the perfect crystal, for its lattice, in our DFT code (1 atoms): 5 s on 16 vCPUs (AMD EPYC).", "PBEsol single point, with a search for lower electronic states, in our DFT code, 4 runs (129 to 147 atoms): 31 to 40 s each on one H200.", "PBEsol single point, with a search for lower electronic states, in our DFT code, 2 runs (128 to 147 atoms): 269 to 2,718 s each on 16 vCPUs (AMD EPYC, Intel Xeon).", "RPBE stresses of the perfect crystal, for its lattice, in our DFT code (1 atoms): 4 s on 16 vCPUs (AMD EPYC).", "RPBE single point, with a search for lower electronic states, in our DFT code, 6 runs (129 to 147 atoms): 23 to 39 s each on one H200.", "RPBE single point, with a search for lower electronic states, in our DFT code, 2 runs (128 to 147 atoms): 164 to 813 s each on 16 vCPUs (AMD EPYC).", "r²SCAN single point, with a search for lower electronic states, in our DFT code, 6 runs (147 atoms): 972 to 1,108 s each on 16 vCPUs (AMD EPYC, Intel Xeon).", "PBEsol single point, with a search for lower electronic states, in our DFT code, 2 runs (146 atoms): 28 to 34 s each on one H100.", "r²SCAN relaxation in our DFT code, 9 runs (146 to 147 atoms): 21 to 26 s each on one H200.", "r²SCAN relaxation in our DFT code, 2 runs (145 to 146 atoms): 942 to 2,109 s each on 16 vCPUs (AMD EPYC, Intel Xeon)."]}